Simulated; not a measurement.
{"formula": "Ti6Rh7Al16", "space_group": "Fm-3m", "property": "plasma frequency and Fermi velocity", "method": {"name": "r²SCAN", "program": "The DFT code and BoltzTraP2 26.3.1", "known_error": "In our tests on 28 metals, its plasma frequencies missed the measured ones by 13% in the median and were mostly too high, most of all in the magnets Fe and FeSn, at 1.7 and 2.6 times the measured."}, "notes": ["BoltzTraP2 interpolated the bands from 897 irreducible k-points. The sums over the Fermi surface are at 300 K, without spin–orbit coupling. The plasma frequency is Drude's, unscreened. All electrons are taken to have one mean free path λ, which isn't calculated. Correlations that make electrons heavier are left out.", "These are the figures of the magnetic order that is given, and can change much with that order."], "caution": "The crystal's structure or ground state is in some doubt; see the notes after the results.", "structure": {"cell": {"a": 12.044}, "sites": [["Ti", "24e", 0.321, 0, 0], ["Rh", "4a", 0, 0, 0], ["Rh", "24d", 0, 0.25, 0.25], ["Al", "32f", 0.1199, 0.1199, 0.1199], ["Al", "32f", 0.341, 0.341, 0.341]], "relaxed_in": "r²SCAN", "starting_structure": "a calculated one from the Materials Project"}, "values": {"plasma_frequency_eV": 2.53, "rms_fermi_velocity_1e5_m_per_s": 2.6, "resistivity_times_mean_free_path_1e-16_ohm_m2": 22.4, "spin_polarisation_of_current_percent": -2}, "ground_state": {"method": "r²SCAN", "program": "dft", "energy_above_hull_meV_per_atom": 19, "magnetic_order": "ferromagnetic", "kind_of_order_is_decided_in_this_method": false}, "notes_on_the_results": {"notes": ["The mean plasma frequency is 1.77 eV for the majority spin and 1.80 eV for the minority spin, which add in squares. In these sums the two spins have 0.24 and 0.30 states per eV and atom, with root-mean-square velocities of 2.74 and 2.48 × 10⁵ m/s. With one relaxation time, the current's spin polarisation is 2%, in favour of the minority spin.", "The remaining notes are on the crystal's structure and ground state.", "The magnetic order is undecided, since the lowest states are too close to rank with confidence. DFT often gives a metal weak moments that the real one lacks, so this one's may not be real."]}, "run_times": {"this_property": ["r²SCAN single point with band energies, 13 runs (29 atoms, 6×6×6 k-mesh, spin-polarised): from 17 s (bands at 16 k-points) to 90 s (bands at 320 k-points) on 16 vCPUs (AMD EPYC), summing to 14 min.", "BoltzTraP2, band interpolation and Boltzmann transport, 6 runs (29 atoms, 23 bands): from 4 s (29 irreducible k-points) to 33 s (897 irreducible k-points) on 4 vCPUs (Intel Xeon), summing to 66 s.", "Together these used 3.7 vCPU-hours."]}}